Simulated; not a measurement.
{"material": "amorphous SiO₂/largely crystalline HfO₂ with an oxide layer of 75% B and 25% Tm", "family": "dipole layers between amorphous silica and largely crystalline hafnia", "design": {"dopant": "Tm", "codopant": "B", "share": 75}, "added_cations_1e14_per_cm2": {"B": 5.44, "Tm": 1.81}, "method": "Learned potentials made this structure. NEP89 quenched the two films, and PET-MAD relaxed them, and then, with every mass set to 25 u, melted the middle of the stack at 5000 K, held it at 3200 K for 4.5 ps, cooled it to 1400 K in 9 ps and then to 100 K, and relaxed it. r²SCAN in our DFT code at 500 eV (PAW, Γ point, dipole correction) then relaxed it for up to 12 steps, towards 0.12 eV/Å. Atoms tagged 0 stayed where the potentials put them, and those tagged 2 moved as one body. The undoped stacks' and crystalline oxides' values were calculated beforehand in our DFT code, with the same PAW files. A threshold shift is the vacuum step of a blank, which is the same stack with a layer of HfO₂, less this stack's. The learned potential is poor for open 4f shells, so it melted Lu in place of Tm, and only the DFT relaxation tells the two apart. There Tm is trivalent, with its 4f electrons held in the core, so their levels are left out of the gap.", "check_against_measurements": "This method missed its check: for six elements, differences between mean shifts were 0.32 V off, where 0.25 was allowed and predicting no change gives 0.44. That supports a large change's direction, and not its size. The other quantities are unchecked. No measured shift was compared for B. No measured shift was compared for Tm.", "limits": "There is no silicon channel, gate metal or fixed charge, and the layer was put at the interface by hand. The potentials have no explicit long-range electrostatics. PET-MAD's energies favour large dipoles more than r²SCAN's do, so it probably exaggerates differences between layers. The slab's free faces can set its gap. The melt's height is fixed by an assumed volume for each oxide, which the added thickness mostly repeats.", "note": "This is one small glass. Its step scatters from glass to glass by 0.6 to 1.2 V, depending on the layer, so only the mean of many is a prediction. A state's shares are as our DFT code divides it among the atoms, and another division would give other shares.", "caution": "Some of these results are doubtful; see the notes after them.", "zero_of_the_shifts": "The blank only adds HfO₂ to HfO₂, which should shift nothing, yet its vacuum step lies 0.26 ± 0.05 V from that of the stack with no layer, for an unknown cause. So the zero of these shifts is unsure by about that much, and those from the blank were mostly more negative than the measured ones. This layer's mean shift is negative from the blank and positive from the stack with no layer, so the calculation doesn't show which way it moves a threshold.", "threshold_shift_of_all_cells_V": {"mean": -0.228, "standard_error": 0.086, "cells": 127, "mean_from_the_stack_with_no_layer": 0.036}, "r2SCAN": {"vacuum_step_hafnia_less_silica_eV": -0.123, "slab_gap_eV": 3.94, "highest_filled_state_shares": {"Si": 0.0, "O": 0.95, "Hf": 0.05, "B": 0.0, "Tm": 0.0}, "lowest_empty_state_shares": {"Si": 0.01, "O": 0.38, "Hf": 0.59, "B": 0.01, "Tm": 0.0}, "threshold_shift_V": -1.852, "largest_force_left_eV_per_angstrom": 0.081, "dopants": {"B": {"effective_coordination_number": 3.09, "oxygen_bond_angstrom": 1.388, "share_of_its_oxygens_on_Si": 0.25, "share_of_its_oxygens_on_Hf": 0.5}, "Tm": {"effective_coordination_number": 4.79, "oxygen_bond_angstrom": 2.202, "share_of_its_oxygens_on_Si": 0.67, "share_of_its_oxygens_on_Hf": 0.17}}, "Si_O_Si_bridges": 43, "oxygens_on_one_Si": 10, "O_O_bonds": 0}, "structure_from_the_learned_potentials": {"cell_angstrom": [10.5, 10.5, 29.0], "elements": "Si Si O O O Si O Si Si O O Si O O Si O O O O O O Si O O Si Si Si Si O O O Si O O O O Si O Si O O O O O Si O O O Si O O Si O Si O O Si O O O Si O Si O O O O O Si O Si O O O O Hf O Hf O Hf O O Hf O Hf Hf O O Hf O O O Hf O Hf O Hf O O O Hf O Hf O Hf Hf O Hf O O O O O O O O O O O O Hf O O O O Hf Hf O O Hf O O O Hf Hf Hf O Hf O O Hf O O O O O O B O B B Tm B O O O O B B Tm O O O O", "tags": "01101100010001111011011010111101100111011111110010010011101000001100010021211111222212222112121221111122111221211121212122121212122221222111221111111111111111111111", "positions_angstrom": [[5.265, 9.789, 6.424], [7.502, 5.78, 9.454], [4.301, 4.972, 17.653], [4.364, 3.748, 6.829], [8.605, 5.266, 10.596], [1.356, 5.504, 12.678], [2.082, 4.79, 7.48], [4.171, 7.804, 8.438], [0.012, 1.104, 7.151], [2.645, 9.633, 12.385], [4.382, 6.175, 8.157], [0.307, 8.926, 6.16], [2.952, 1.602, 7.634], [9.268, 0.285, 11.153], [9.394, 9.156, 11.337], [7.073, 3.485, 14.56], [7.36, 6.006, 12.849], [5.263, 8.869, 7.802], [9.733, 3.063, 11.269], [9.157, 1.808, 13.343], [6.665, 4.502, 8.95], [5.17, 7.228, 11.087], [1.754, 2.93, 9.374], [0.81, 10.486, 6.263], [9.183, 1.074, 14.839], [8.231, 9.89, 6.397], [1.582, 8.574, 12.976], [7.36, 9.207, 15.55], [1.922, 6.994, 12.832], [0.995, 1.261, 12.12], [0.596, 0.721, 8.65], [7.16, 7.581, 12.916], [0.093, 5.068, 13.651], [3.448, 6.298, 5.789], [4.139, 8.991, 5.498], [8.218, 8.596, 12.247], [2.541, 0.703, 11.898], [6.866, 3.045, 11.145], [2.056, 1.378, 8.968], [4.406, 6.046, 11.866], [9.377, 8.346, 9.947], [5.034, 3.09, 15.768], [6.466, 6.781, 10.191], [5.85, 9.217, 16.084], [10.033, 4.492, 10.497], [3.433, 1.649, 12.795], [1.498, 8.148, 5.369], [10.365, 4.466, 8.956], [9.947, 1.542, 11.916], [6.758, 9.815, 5.738], [2.825, 8.132, 7.579], [5.867, 3.387, 9.943], [8.307, 6.558, 8.249], [2.994, 7.885, 5.972], [4.162, 7.972, 10.046], [2.748, 0.676, 10.25], [4.168, 4.497, 12.191], [8.932, 0.849, 6.788], [0.236, 8.826, 12.142], [9.318, 9.075, 5.471], [3.603, 5.219, 7.049], [0.397, 2.699, 7.041], [4.455, 2.186, 7.436], [5.073, 0.924, 6.599], [4.478, 3.81, 10.763], [0.704, 5.314, 11.216], [5.297, 2.321, 8.835], [10.45, 8.149, 7.578], [1.056, 3.74, 8.15], [5.75, 8.129, 12.289], [9.045, 8.014, 8.408], [8.076, 9.159, 7.83], [2.041, 5.725, 23.571], [10.422, 0.032, 14.824], [9.036, 5.725, 23.568], [8.824, 8.514, 18.589], [7.288, 10.004, 18.043], [3.495, 5.854, 19.451], [9.013, 5.99, 17.858], [7.345, 0.773, 19.536], [9.03, 2.916, 23.627], [2.035, 0.474, 23.577], [0.287, 1.766, 23.205], [0.291, 0.513, 21.622], [8.864, 3.651, 17.223], [9.043, 9.604, 22.108], [9.041, 0.476, 23.579], [0.287, 3.239, 21.819], [3.788, 7.015, 23.204], [8.956, 7.152, 20.05], [6.867, 7.369, 18.316], [5.538, 8.165, 23.631], [7.556, 6.412, 16.357], [5.534, 0.474, 23.564], [1.924, 3.426, 17.988], [7.296, 0.508, 21.621], [2.039, 4.352, 22.1], [1.948, 7.084, 19.894], [8.996, 4.552, 20.02], [2.088, 4.401, 19.902], [7.516, 5.748, 19.524], [5.514, 9.887, 19.906], [9.034, 4.35, 22.102], [7.274, 5.761, 21.621], [2.142, 8.63, 18.502], [3.844, 0.757, 19.537], [9.338, 2.211, 15.941], [5.531, 4.355, 22.104], [2.041, 2.917, 23.628], [2.368, 1.247, 15.724], [2.038, 8.167, 23.63], [7.635, 2.385, 18.274], [2.228, 9.911, 19.95], [7.052, 4.692, 17.542], [7.293, 8.485, 21.819], [10.5, 3.88, 18.226], [5.534, 5.723, 23.582], [8.938, 9.98, 19.943], [3.776, 0.506, 21.616], [3.691, 2.499, 18.434], [5.539, 9.596, 22.1], [5.531, 2.915, 23.628], [3.982, 7.573, 18.445], [3.789, 8.481, 21.811], [3.771, 10.082, 17.917], [3.783, 1.766, 23.197], [5.582, 3.335, 18.205], [3.785, 3.229, 21.803], [5.573, 4.718, 19.833], [7.288, 7.014, 23.206], [0.291, 8.485, 21.809], [0.293, 5.762, 21.617], [7.281, 3.235, 21.809], [0.165, 5.958, 19.329], [0.291, 7.019, 23.2], [2.04, 9.603, 22.102], [3.793, 5.758, 21.62], [5.465, 8.94, 18.003], [2.604, 4.428, 12.804], [7.293, 7.912, 14.509], [7.284, 1.768, 23.2], [9.043, 8.165, 23.631], [1.836, 5.684, 17.805], [8.456, 8.37, 16.477], [3.21, 6.11, 15.855], [5.589, 6.189, 16.005], [4.951, 3.92, 13.52], [1.727, 0.783, 16.793], [0.764, 6.048, 15.703], [1.967, 5.522, 16.319], [4.379, 5.779, 16.471], [7.898, 3.999, 12.697], [0.887, 9.724, 15.354], [9.017, 5.172, 15.42], [1.292, 9.891, 16.696], [2.036, 4.026, 16.065], [7.868, 0.123, 14.983], [10.316, 5.446, 14.978], [5.762, 3.508, 14.684], [3.166, 2.756, 14.609], [5.62, 1.884, 19.682], [1.455, 8.777, 14.588], [0.232, 7.989, 18.317], [1.374, 1.465, 17.9]]}, "structure_after_r2SCAN": {"cell_angstrom": [10.5, 10.5, 29.0], "elements": "Si Si O O O Si O Si Si O O Si O O Si O O O O O O Si O O Si Si Si Si O O O Si O O O O Si O Si O O O O O Si O O O Si O O Si O Si O O Si O O O Si O Si O O O O O Si O Si O O O O Hf O Hf O Hf O O Hf O Hf Hf O O Hf O O O Hf O Hf O Hf O O O Hf O Hf O Hf Hf O Hf O O O O O O O O O O O O Hf O O O O Hf Hf O O Hf O O O Hf Hf Hf O Hf O O Hf O O O O O O B O B B Tm B O O O O B B Tm O O O O", "tags": "01101100010001111011011010111101100111011111110010010011101000001100010021211111222212222112121221111122111221211121212122121212122221222111221111111111111111111111", "positions_angstrom": [[5.265, 9.789, 6.424], [7.472, 5.804, 9.445], [4.09, 5.302, 17.383], [4.364, 3.748, 6.829], [8.589, 5.343, 10.596], [1.309, 5.592, 12.616], [2.082, 4.79, 7.48], [4.171, 7.804, 8.438], [0.012, 1.104, 7.151], [2.596, 9.689, 12.377], [4.382, 6.175, 8.157], [0.307, 8.926, 6.16], [2.952, 1.602, 7.634], [9.257, 0.365, 11.077], [9.369, 9.238, 11.286], [6.982, 3.612, 14.598], [7.27, 6.156, 12.784], [5.263, 8.869, 7.802], [9.741, 3.144, 11.206], [9.067, 1.965, 13.22], [6.665, 4.502, 8.95], [5.109, 7.268, 11.032], [1.761, 2.932, 9.366], [0.81, 10.486, 6.263], [8.994, 1.203, 14.69], [8.231, 9.89, 6.397], [1.518, 8.656, 12.978], [7.095, 9.485, 15.361], [1.859, 7.076, 12.842], [0.954, 1.323, 12.099], [0.596, 0.721, 8.65], [7.063, 7.733, 12.806], [-0.008, 5.122, 13.51], [3.448, 6.298, 5.789], [4.139, 8.991, 5.498], [8.131, 8.72, 12.129], [2.501, 0.752, 11.892], [6.846, 3.131, 11.173], [2.056, 1.378, 8.968], [4.36, 6.094, 11.826], [9.396, 8.376, 9.928], [4.88, 3.224, 15.702], [6.403, 6.812, 10.128], [5.563, 9.479, 15.81], [10.021, 4.578, 10.478], [3.39, 1.723, 12.767], [1.498, 8.148, 5.369], [10.365, 4.466, 8.956], [9.915, 1.631, 11.845], [6.758, 9.815, 5.738], [2.825, 8.132, 7.579], [5.854, 3.404, 9.944], [8.307, 6.558, 8.249], [2.994, 7.885, 5.972], [4.076, 8.0, 10.023], [2.74, 0.693, 10.254], [4.124, 4.546, 12.134], [8.932, 0.849, 6.788], [0.174, 8.886, 12.134], [9.318, 9.075, 5.471], [3.603, 5.219, 7.049], [0.397, 2.699, 7.041], [4.455, 2.186, 7.436], [5.073, 0.924, 6.599], [4.444, 3.848, 10.714], [0.711, 5.43, 11.13], [5.297, 2.321, 8.835], [10.45, 8.149, 7.578], [1.056, 3.74, 8.15], [5.657, 8.25, 12.166], [9.045, 8.014, 8.408], [8.076, 9.159, 7.83], [1.726, 6.06, 23.297], [10.136, 0.059, 14.624], [8.721, 6.06, 23.293], [8.537, 8.824, 18.368], [6.97, 10.304, 17.764], [3.218, 6.128, 19.179], [8.733, 6.33, 17.604], [7.007, 1.065, 19.265], [8.714, 3.25, 23.353], [1.72, 0.809, 23.303], [-0.028, 2.101, 22.931], [-0.024, 0.848, 21.347], [8.532, 3.851, 16.895], [8.728, 9.938, 21.833], [8.726, 0.811, 23.305], [-0.029, 3.574, 21.545], [3.473, 7.349, 22.929], [8.638, 7.456, 19.808], [6.569, 7.664, 18.049], [5.223, 8.499, 23.356], [7.32, 6.706, 16.142], [5.219, 0.809, 23.289], [1.588, 3.706, 17.755], [6.981, 0.842, 21.347], [1.724, 4.687, 21.826], [1.662, 7.352, 19.649], [8.704, 4.862, 19.739], [1.771, 4.678, 19.622], [7.215, 6.048, 19.264], [5.201, 10.2, 19.623], [8.718, 4.685, 21.827], [6.959, 6.096, 21.347], [1.856, 8.886, 18.293], [3.506, 1.074, 19.246], [9.209, 2.308, 15.808], [5.216, 4.689, 21.83], [1.726, 3.251, 23.354], [1.883, 1.562, 15.591], [1.723, 8.502, 23.355], [7.31, 2.644, 17.982], [1.938, 10.192, 19.698], [6.794, 4.975, 17.287], [6.978, 8.82, 21.544], [10.16, 4.159, 17.87], [5.218, 6.057, 23.308], [8.62, 10.31, 19.681], [3.461, 0.84, 21.342], [3.395, 2.824, 18.127], [5.224, 9.931, 21.826], [5.216, 3.25, 23.354], [3.708, 7.862, 18.226], [3.474, 8.816, 21.536], [3.469, 10.38, 17.635], [3.468, 2.1, 22.923], [5.297, 3.627, 17.944], [3.47, 3.564, 21.528], [5.268, 5.037, 19.583], [6.972, 7.349, 22.931], [-0.024, 8.82, 21.534], [-0.022, 6.097, 21.342], [6.966, 3.57, 21.534], [-0.145, 6.27, 19.079], [-0.024, 7.353, 22.925], [1.725, 9.937, 21.828], [3.477, 6.093, 21.345], [5.156, 9.236, 17.738], [2.55, 4.5, 12.741], [7.112, 8.144, 14.365], [6.969, 2.103, 22.925], [8.728, 8.499, 23.357], [1.602, 5.961, 17.554], [8.213, 8.69, 16.287], [2.982, 6.422, 15.602], [5.365, 6.47, 15.711], [4.91, 3.99, 13.454], [1.351, 1.044, 16.703], [0.537, 6.32, 15.475], [1.763, 5.807, 16.083], [4.158, 6.088, 16.206], [7.894, 4.144, 12.726], [0.647, 9.891, 15.238], [8.817, 5.381, 15.156], [0.949, 10.158, 16.585], [1.852, 4.315, 15.834], [7.593, 0.385, 14.749], [10.131, 5.634, 14.784], [5.657, 3.612, 14.641], [3.001, 2.899, 14.526], [5.291, 2.185, 19.414], [1.347, 8.956, 14.568], [-0.062, 8.262, 18.113], [1.122, 1.688, 17.862]]}, "notes_on_the_results": {"known_limit": "Where our DFT code holds a lanthanide's 4f shell in the core, it uses pslibrary's PAW files with an added f projector. That projector was set by agreement with VASP, so a repeat in VASP isn't wholly independent. "}, "run_times": ["melt and quench of 2 cells with the learned potential PET-MAD, 64 runs (164 atoms): 2,099 to 4,952 s each on 4 vCPUs (AMD EPYC, Intel Xeon).", "r²SCAN relaxation in our DFT code, 128 runs (164 atoms): 104 to 811 s each on 16 vCPUs (AMD EPYC, Intel Xeon).", "HSE06 single point in our DFT code, 4 runs (164 atoms): 453 to 1,046 s each on 16 vCPUs (AMD EPYC, Intel Xeon)."]}